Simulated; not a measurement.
{"formula": "Ba2ZnSe2F2", "space_group": "P-4m2", "property": "piezoelectric response", "method": {"name": "r²SCAN, from the Berry phases and stresses of strained cells, the Born charges and the vibrations at Γ, at 0 K", "program": "dft", "known_error": "In our tests of r²SCAN on three crystals like wurtzite, d₃₃ was 2 to 20% from the measured one, and a soft crystal's coefficients, or those whose electrons' and atoms' parts largely cancel, can be much further off."}, "notes": ["The coefficients are the independent ones of one domain, in Voigt's notation, with x along a and y in the plane of a and b. e is for a held strain, and d for a free crystal. Both change sign in the inverted crystal.", "The remaining notes are on the crystal's structure and ground state.", "The gap in r²SCAN is typically 20 to 30% too narrow, by our tests."], "caution": "Some of these results are doubtful; see the notes after them.", "structure": {"cell": {"a": 4.223, "c": 9.198}, "sites": [["Ba", "2g", 0, 0.5, 0.3296], ["Zn", "1a", 0, 0, 0], ["Se", "2g", 0, 0.5, 0.8485], ["F", "1c", 0.5, 0.5, 0.5], ["F", "1d", 0, 0, 0.5]], "relaxed_in": "r²SCAN", "starting_structure": "a calculated one from the Open Quantum Materials Database"}, "values": {"largest_longitudinal_e_C_per_m2": 0.01, "largest_longitudinal_d_pC_per_N": 0.1, "largest_shear_d_pC_per_N": 1.0, "size_of_hydrostatic_d_pC_per_N": 0.0, "largest_longitudinal_g_mV_m_per_N": 0.7, "largest_thickness_coupling_k2_percent": 0.0, "largest_shear_thickness_coupling_k2_percent": 0.0, "largest_clamped_film_e31f_C_per_m2": 0.04, "largest_harvesting_figure_GPa": 0.01, "e_C_per_m2": {"e15": 0.01, "e31": -0.04}, "d_pC_per_N": {"d15": 0.3, "d31": -0.5}, "elastic_constants_GPa": {"C11": 102, "C12": 25.7, "C13": 40.6, "C33": 63.6, "C44": 36.0, "C66": 24.8}}, "ground_state": {"method": "r²SCAN", "program": "dft", "energy_above_hull_meV_per_atom": 20, "magnetic_order": "none"}, "notes_on_the_results": {"notes": ["The longitudinal e is largest in size along (x, y, z) = (0.82, 0.00, 0.58), at −0.01 C/m². Of that, −0.23 comes from the electrons with the atoms held, and +0.22 from the atoms' shifts, to which the vibration at 158 cm⁻¹ (64% Se and 32% Zn, by kinetic energy) gives +0.15.", "A plate's most nearly longitudinal thickness vibration has a coupling k² of under 0.1%, however the plate is cut. A shear thickness vibration's k² is under 0.1% in any cut.", "In a film that its substrate holds in the plane, the transverse coefficient e₃₁,f, which is the charge on its faces for a stretch in the plane, is up to 0.04 C/m² in size, with the film's normal along c. The harvesting figure e₃₁,f²/ε is under 0.1 GPa.", "In size, the largest longitudinal d is 0.1 pC/N, along (x, y, z) = (0.82, 0.00, 0.58). The largest voltage coefficient g of a plate with electrodes on its faces, which is d over the free crystal's permittivity, both along its normal, is 0.7 mV m/N, along (x, y, z) = (0.81, 0.00, 0.58). The largest shear coefficient of any cut is 1.0 pC/N in size, with the field along c, and the shear in the plane normal to the field. The crystal isn't polar, so an equal pressure on all sides gives no polarisation.", "No total e here reaches 0.1 C/m², and two programs' values can differ by 0.02 C/m², so e and the figures that follow from it are rough."]}, "run_times": {"this_property": ["r²SCAN DFPT Γ-point phonons, permittivity and Born charges with their ground state (7 atoms, 100 k-points, further k-points of its own for the field's response): 41 s on 16 vCPUs (Intel Xeon).", "r²SCAN single point with Berry-phase polarisation, 5 runs (7 atoms, 108 k-points): 11 to 24 s each on 4 vCPUs, summing to 86 s.", "Together these used 17 vCPU-minutes."]}}